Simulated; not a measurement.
{"formula": "Ag2SnSe2S", "space_group": "Cmc2_1", "property": "lattice thermal conductivity", "of": {"temperature_K": 300}, "method": {"name": "the phonons' Boltzmann equation with three-phonon, four-phonon and isotope scattering, and wave-like tunnelling between branches, on forces from r²SCAN+rVV10", "program": "The DFT code, phono3py 4.13 and FourPhonon 1.3, with our own scripts for the force constants", "known_error": "In our tests near 300 K, some in PBEsol, crystals that were too anharmonic for this method or had imaginary modes came out at 0.3 to 4 times the measured value."}, "notes": ["Se and S are ordered here on sites with like surroundings, over which a real sample may mix them at random. The conductivity is the ordered model's. Scattering by disorder is left out, so the disordered alloy's may be several times lower, above all where it mixes unlike masses.", "Wavevectors q are in the reciprocal axes of the conventional cell.", "The values leave out spin–orbit coupling.", "The remaining notes are on the crystal's structure and ground state.", "r²SCAN+rVV10 puts Cu's and Ag's filled d levels too high, so such a compound's gap is typically 0.6 to 1.1 eV too narrow, and can close."], "caution": "Some of these results are doubtful; see the notes after them.", "structure": {"cell": {"a": 12.493, "b": 7.324, "c": 6.826}, "sites": [["Ag", "8b", 0.1465, 0.1598, 0], ["Sn", "4a", 0, 0.3315, 0.4779], ["Se", "8b", 0.1699, 0.178, 0.3801], ["S", "4a", 0, 0.3517, 0.8466]], "relaxed_in": "r²SCAN+rVV10", "starting_structure": "a calculated one from the Alexandria database"}, "values": {"conductivity_W_per_m_K": null}, "ground_state": {"method": "r²SCAN+rVV10", "program": "dft", "energy_above_hull_meV_per_atom": 39, "magnetic_order": "none"}, "notes_on_the_results": {"notes": ["The conductivity isn't settled, since at 300 K the calculated widths of its phonons are on average 12.3% of their frequencies, and we trust this perturbation theory only up to 8%. Without four-phonon scattering, whose calculated rates are unsure once they are so high, the mean width would be 5.6%. The fitted force constants give no imaginary phonon.", "The solution itself came to 0.28 W/(m K), as a mean over directions. That and the figures below may be far off, and count as no values. In our tests, crystals that were too anharmonic mostly came out at 0.4 to 0.9 times their measured conductivities, but CuI at 4 times. The force constants were fitted to the forces in 118 randomly displaced supercells, without the long-range forces of Born charges, for which the crystal's gap in r²SCAN+rVV10 is too narrow.", "By direction, the solution came to 0.25 W/(m K) along a, 0.30 along b and 0.30 along c.", "The heat capacity is 1.52 MJ/(m³ K). In displacements as large as classical thermal motion's, the cubic forces are 25% of the harmonic ones. The strongest bonds set that figure, which says little of a loosely held atom. Over all the modes, most of which carry little heat, the phonons' widths are on average 12.3% of their frequencies, and would be 5.6% without four-phonon scattering. Four-phonon collisions make 43% of the scattering of those that carry the heat.", "Half of the heat is carried by phonons below 20 cm⁻¹, and nine tenths below 89, in a spectrum that reaches 316 and whose widest gap runs from 224 to 257. Half is carried by free paths of over 2.1 nm, in modes that hold 0.93% of the heat capacity. Half is carried by phonons that are faster than 1.2 km/s, and half by those that live longer than 1.8 ps. These medians follow whichever modes still carry the heat, so more scattering can raise them.", "By frequency, in steps of 20 cm⁻¹ from zero, the shares of the heat are 50, 13, 7, 11, 10, 2, 1 and 1%, with 4% above 160. By branch, counted from the lowest at each wavevector, the first 6 carry 22, 26, 5, 2, 3 and 3%, and the other 30 together 39%.", "These are the 8 modes with the largest shares of the heat on this mesh of 810 wavevectors, each with its number of equivalent wavevectors, its frequency, speed and lifetime, and their joint share: branch 1 at q = (1/5, 0, 0), ×2, 7 cm⁻¹, 1.3 km/s, 57 ps, 4.0%; branch 2 at q = (0, 0, 1/9), ×2, 7 cm⁻¹, 1.3 km/s, 49 ps, 3.5%; branch 2 at q = (0, 1/9, 1/9), ×4, 12 cm⁻¹, 1.5 km/s, 19 ps, 3.2%; branch 2 at q = (1/5, 0, 0), ×2, 7 cm⁻¹, 1.3 km/s, 41 ps, 3.1%; branch 2 at q = (1/5, 1/9, 0), ×4, 10 cm⁻¹, 1.3 km/s, 26 ps, 3.0%; branch 2 at q = (0, 1/9, 0), ×2, 7 cm⁻¹, 1.3 km/s, 49 ps, 3.0%; branch 1 at q = (0, 1/9, 0), ×2, 7 cm⁻¹, 1.3 km/s, 40 ps, 2.5%; branch 2 at q = (1/5, 1/9, 1/9), ×8, 14 cm⁻¹, 1.4 km/s, 10 ps, 2.5%. The modes nearest Γ also stand for the longer waves that the mesh misses, so their shares, and those of the lowest frequencies, depend on the mesh. The four-phonon rates are sampled at random, so the lifetime and share of a mode that is scattered mostly that way can be far off.", "It would be 58% higher without four-phonon scattering, the same with one isotope of each element, and the same by relaxation times, which treat every collision as resisting the flow. Tunnelling between modes gives 47% of it, or 0.13 W/(m K), which is left out of the shares of the heat above. Our own correction for the longest sound waves, which phono3py's mesh samples poorly, gives 7% of the conductivity. In grains of 100 nm, whose walls scatter every phonon, it is 0.26 W/(m K), or 93% as much. Of the heat in those grains, tunnelling aside, half is carried below 27 cm⁻¹ and nine tenths below 93, and the lowest three branches carry 47%. With the bulk crystal's tunnelling, the conductivity within such a grain is 0.22 W/(m K) along a, 0.28 along b and 0.28 along c. Tunnelling isn't calculated again for the mean values without four-phonon scattering, with one isotope of each element and in grains, but is held at 0.13 W/(m K).", "By the fitted force constants, the lowest optical mode at Γ is 22 cm⁻¹, with 73% of its kinetic energy on Ag and 21% on Se; and the lowest mode of the waves that double the cell, at q = (1/2, 1/2, 0), is 7 cm⁻¹, with 69% of its kinetic energy on Ag and 22% on Se. Under 40 cm⁻¹ the fit can be off by tens of cm⁻¹, and can hide a weak instability.", "At 300 K its phonons are strongly damped. Heat then also shifts their frequencies, which is left out, and can change the value by a third or more.", "In its harmonic spectrum, by frozen waves, a mode at Γ or on the zone's boundary is too soft, beside the calculation's noise, to be sure of its frequency or that it's real."]}, "run_times": {"this_property": ["Drawing of randomly displaced supercells: 3 s on 4 vCPUs (AMD EPYC).", "r²SCAN+rVV10 single point, 80 runs: from 47 s (36 atoms, 24 k-points) to 9.1 min (48 atoms, 24 k-points) on 4 vCPUs, summing to 3.0 h.", "r²SCAN+rVV10 single point, 25 runs: from 23 s (36 atoms, 3×3×3 k-mesh) to 70 s (60 atoms, 25 k-points) on 16 vCPUs, summing to 17 min.", "r²SCAN+rVV10 single point, 17 runs: from 3 s (36 atoms, 24 k-points) to 4 s (60 atoms, 16 k-points) on one H100 GPU, summing to 63 s.", "phono3py and FourPhonon, phonon Boltzmann transport with three-phonon scattering and randomly sampled four-phonon processes, after a fit of force constants to given forces (12 atoms, 810 three-phonon q-points): 3.8 min on 16 vCPUs (Intel Xeon).", "Together these used 17 vCPU-hours and 63 s of an H100."]}}